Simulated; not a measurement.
{"material": "amorphous MgSiO₃ on GaN", "family": "amorphous insulators on GaN and silicon carbide", "design": {"channel": "GaN", "host": "Si", "guest": "Mg", "share": 0.5, "nitrogen": 0}, "what": "one periodic stack of amorphous MgSiO₃ and GaN(0001), with two interfaces", "formula": "Ga120Mg26H18N120O87Si26", "method": "Quenched from the melt with the learned potential PET-MAD, and partly relaxed in r²SCAN with the channel's inner planes held. The barriers use this stack's line-up, HSE06 edges for the channel, and dielectric-dependent PBE0 edges for the vibrating glass. The channel is two mirrored halves, whose backs are capped with hydrogen and face each other across a gap.", "check_against_measurements": {"summary": "Barriers for holes were compared with 18 photoemission values from three groups, mostly of simple oxides on GaN. A change of insulator within one group's values was 0.63 eV off, against 1.03 eV for predicting no change, but among the metal oxides alone it was hardly better than predicting no change. Barriers for electrons failed the same check (1.6 eV off, no better than no change), and oxynitrides, the interface's own dipole and the other properties are unchecked.", "properties": {"barrier for holes": {"bar": "missed, with an error in a change of 0.63 eV, where 0.5 was allowed and predicting no change gives 1.03", "least_change_taken_as_resolved": "0.65 eV"}}, "failed": {"barrier for electrons": "an error in a change of 1.63 eV, against a bar of 0.50 and 1.60 for predicting no change"}}, "known_limit": "Against 12 measured cases on GaN and SiC, ten of this method's conduction edges were within about 0.8 eV, as often high as low. MgO's was about 3 eV too low, and that of an oxide of Al and Ti 1.5 eV too high. So a change in the barrier for electrons between insulators was no better than predicting none.", "caveats": ["By our own rule, a cell is partly crystallised if its cations' strongest Bragg peak is over half a perfect crystal's. Glassy ones have 0.15 to 0.4 of it, and some lie between.", "The hybrid's gaps of these glasses can miss those of real films by about 2 eV either way. Silica's is 9.9 eV against a measured 8.9 (Afanas'ev and Stesmans, 2000), and MgO's barriers on GaN are 2.3 eV for holes and 0.1 for electrons, against a measured 1.2 and 2.8 (Supardan and colleagues, 2019)."], "against_photoemission": "This very pair wasn't compared. In the check's MgO on GaN, the insulator's conduction edge over the channel's valence edge is 2.91 eV below one group's measured value, and the barrier for holes is 1.12 eV above one group's measured value. In the check's SiO₂ on GaN, the barrier for holes is within 0.1 eV of the median of 2 series of measurements (whose values span 1.2 eV). This design may miss by another amount.", "quench_ps": 13.8, "partly_crystallised": false, "strongest_bragg_peak_of_the_cations": 0.137, "barriers_ev": {"electrons": 3.15, "holes": 1.556}, "r2scan_gap_at_one_k_point_ev": 1.391, "largest_force_left_ev_angstrom": 0.3, "structure_from_learned_potential": {"lattice_angstrom": [[9.567, 5.524, 0.0], [-9.567, 5.524, 0.0], [0.0, 0.0, 48.109]], "sites_fractional": [["Ga", 0.9987, 0.4951, 0.5835], ["Ga", 0.1694, 0.8379, 0.5847], ["Ga", 0.0077, 0.0051, 0.5841], ["Ga", 0.1719, 0.336, 0.5803], ["Ga", 0.3327, 0.6705, 0.5819], ["Ga", 0.3616, 0.1788, 0.5869], ["Ga", 0.4989, 0.5056, 0.5811], ["Ga", 0.6704, 0.833, 0.5818], ["Ga", 0.5092, 0.0059, 0.5847], ["Ga", 0.655, 0.3261, 0.5828], ["Ga", 0.8353, 0.6663, 0.5852], ["Ga", 0.8348, 0.163, 0.5798], ["N", 0.165, 0.6694, 0.5703], ["N", 0.3396, 0.0028, 0.5721], ["N", 0.1801, 0.1687, 0.572], ["N", 0.3348, 0.5064, 0.5681], ["N", 0.5026, 0.8351, 0.5701], ["N", 0.5011, 0.3447, 0.5678], ["N", 0.6703, 0.6677, 0.5701], ["N", 0.8392, 0.9974, 0.5689], ["N", 0.6707, 0.1682, 0.5688], ["N", 0.8289, 0.4958, 0.5717], ["N", 0.0018, 0.8347, 0.571], ["N", 0.0015, 0.3301, 0.5688], ["Ga", 0.1663, 0.6673, 0.5295], ["Ga", 0.3341, 0.0006, 0.5303], ["Ga", 0.1692, 0.1662, 0.5301], ["Ga", 0.3339, 0.5012, 0.5282], ["Ga", 0.5002, 0.8339, 0.5293], ["Ga", 0.4993, 0.334, 0.5283], ["Ga", 0.6676, 0.6666, 0.5292], ["Ga", 0.8346, 0.9992, 0.5286], ["Ga", 0.6665, 0.1667, 0.5287], ["Ga", 0.8323, 0.4994, 0.5301], ["Ga", 0.0002, 0.8333, 0.53], ["Ga", 0.0001, 0.3334, 0.5285], ["N", 0.0, 0.5, 0.5159], ["N", 0.1667, 0.8333, 0.5159], ["N", 0.0, 0.0, 0.5159], ["N", 0.1667, 0.3333, 0.5159], ["N", 0.3333, 0.6667, 0.5159], ["N", 0.3333, 0.1667, 0.5159], ["N", 0.5, 0.5, 0.5159], ["N", 0.6667, 0.8333, 0.5159], ["N", 0.5, 0.0, 0.5159], ["N", 0.6667, 0.3333, 0.5159], ["N", 0.8333, 0.6667, 0.5159], ["N", 0.8333, 0.1667, 0.5159], ["Ga", 0.0, 0.5, 0.4752], ["Ga", 0.1667, 0.8333, 0.4752], ["Ga", 0.0, 0.0, 0.4752], ["Ga", 0.1667, 0.3333, 0.4752], ["Ga", 0.3333, 0.6667, 0.4752], ["Ga", 0.3333, 0.1667, 0.4752], ["Ga", 0.5, 0.5, 0.4752], ["Ga", 0.6667, 0.8333, 0.4752], ["Ga", 0.5, 0.0, 0.4752], ["Ga", 0.6667, 0.3333, 0.4752], ["Ga", 0.8333, 0.6667, 0.4752], ["Ga", 0.8333, 0.1667, 0.4752], ["N", 0.1667, 0.6667, 0.4619], ["N", 0.3333, 1.0, 0.4619], ["N", 0.1667, 0.1667, 0.4619], ["N", 0.3333, 0.5, 0.4619], ["N", 0.5, 0.8333, 0.4619], ["N", 0.5, 0.3333, 0.4619], ["N", 0.6667, 0.6667, 0.4619], ["N", 0.8333, 1.0, 0.4619], ["N", 0.6667, 0.1667, 0.4619], ["N", 0.8333, 0.5, 0.4619], ["N", 0.0, 0.8333, 0.4619], ["N", 1.0, 0.3333, 0.4619], ["Ga", 0.1667, 0.6667, 0.4213], ["Ga", 0.3333, 1.0, 0.4213], ["Ga", 0.1667, 0.1667, 0.4213], ["Ga", 0.3333, 0.5, 0.4213], ["Ga", 0.5, 0.8333, 0.4213], ["Ga", 0.5, 0.3333, 0.4213], ["Ga", 0.6667, 0.6667, 0.4213], ["Ga", 0.8333, 1.0, 0.4213], ["Ga", 0.6667, 0.1667, 0.4213], ["Ga", 0.8333, 0.5, 0.4213], ["Ga", 0.0, 0.8333, 0.4213], ["Ga", 1.0, 0.3333, 0.4213], ["N", 0.0, 0.5, 0.408], ["N", 0.1667, 0.8333, 0.408], ["N", 0.0, 0.0, 0.408], ["N", 0.1667, 0.3333, 0.408], ["N", 0.3333, 0.6667, 0.408], ["N", 0.3333, 0.1667, 0.408], ["N", 0.5, 0.5, 0.408], ["N", 0.6667, 0.8333, 0.408], ["N", 0.5, 0.0, 0.408], ["N", 0.6667, 0.3333, 0.408], ["N", 0.8333, 0.6667, 0.408], ["N", 0.8333, 0.1667, 0.408], ["Ga", 0.0, 0.5, 0.3673], ["Ga", 0.1667, 0.8333, 0.3673], ["Ga", 0.0, 0.0, 0.3673], ["Ga", 0.1667, 0.3333, 0.3673], ["Ga", 0.3333, 0.6667, 0.3673], ["Ga", 0.3333, 0.1667, 0.3673], ["Ga", 0.5, 0.5, 0.3673], ["Ga", 0.6667, 0.8333, 0.3673], ["Ga", 0.5, 0.0, 0.3673], ["Ga", 0.6667, 0.3333, 0.3673], ["Ga", 0.8333, 0.6667, 0.3673], ["Ga", 0.8333, 0.1667, 0.3673], ["N", 0.1667, 0.6667, 0.354], ["N", 0.3333, 1.0, 0.354], ["N", 0.1667, 0.1667, 0.354], ["N", 0.3333, 0.5, 0.354], ["N", 0.5, 0.8333, 0.354], ["N", 0.5, 0.3333, 0.354], ["N", 0.6667, 0.6667, 0.354], ["N", 0.8333, 1.0, 0.354], ["N", 0.6667, 0.1667, 0.354], ["N", 0.8333, 0.5, 0.354], ["N", 0.0, 0.8333, 0.354], ["N", 1.0, 0.3333, 0.354], ["H", 0.3333, 1.0, 0.3328], ["H", 0.1667, 0.1667, 0.3328], ["H", 0.3333, 0.5, 0.3328], ["H", 0.5, 0.8333, 0.3328], ["H", 0.6667, 0.6667, 0.3328], ["H", 0.6667, 0.1667, 0.3328], ["H", 0.8333, 0.5, 0.3328], ["H", 0.0, 0.8333, 0.3328], ["H", 1.0, 0.3333, 0.3328], ["Ga", 0.0015, 0.5043, 0.9993], ["Ga", 0.1636, 0.8283, 0.003], ["Ga", 0.9915, 0.992, 0.0005], ["Ga", 0.1605, 0.3273, 0.0024], ["Ga", 0.3325, 0.6658, 0.0021], ["Ga", 0.3283, 0.1613, 0.0041], ["Ga", 0.4886, 0.4879, 0.9988], ["Ga", 0.6644, 0.8314, 0.9983], ["Ga", 0.4952, 1.0, 0.9997], ["Ga", 0.6645, 0.3334, 0.9994], ["Ga", 0.8252, 0.6602, 0.9983], ["Ga", 0.8271, 0.1633, 0.0017], ["N", 0.166, 0.6655, 0.0155], ["N", 0.3293, 0.9959, 0.0146], ["N", 0.1589, 0.1578, 0.0146], ["N", 0.3294, 0.4953, 0.0133], ["N", 0.5013, 0.836, 0.0125], ["N", 0.4956, 0.3291, 0.0139], ["N", 0.6563, 0.6576, 0.0119], ["N", 0.8289, 0.9956, 0.0142], ["N", 0.6598, 0.1651, 0.0136], ["N", 0.8325, 0.5001, 0.0126], ["N", 0.9939, 0.8261, 0.0126], ["N", 0.9974, 0.3349, 0.0131], ["Ga", 0.1662, 0.6659, 0.055], ["Ga", 0.3337, 0.9993, 0.055], ["Ga", 0.165, 0.165, 0.0549], ["Ga", 0.3338, 0.4996, 0.0542], ["Ga", 0.5015, 0.8347, 0.0536], ["Ga", 0.5008, 0.334, 0.0544], ["Ga", 0.6653, 0.6655, 0.0531], ["Ga", 0.8325, 0.9991, 0.0542], ["Ga", 0.6656, 0.1667, 0.054], ["Ga", 0.8337, 0.5005, 0.0534], ["Ga", 0.9985, 0.8321, 0.0539], ["Ga", 0.9995, 0.3342, 0.054], ["N", 0.0, 0.5, 0.0673], ["N", 0.1667, 0.8333, 0.0673], ["N", 0.0, 0.0, 0.0673], ["N", 0.1667, 0.3333, 0.0673], ["N", 0.3333, 0.6667, 0.0673], ["N", 0.3333, 0.1667, 0.0673], ["N", 0.5, 0.5, 0.0673], ["N", 0.6667, 0.8333, 0.0673], ["N", 0.5, 0.0, 0.0673], ["N", 0.6667, 0.3333, 0.0673], ["N", 0.8333, 0.6667, 0.0673], ["N", 0.8333, 0.1667, 0.0673], ["Ga", 0.0, 0.5, 0.108], ["Ga", 0.1667, 0.8333, 0.108], ["Ga", 0.0, 0.0, 0.108], ["Ga", 0.1667, 0.3333, 0.108], ["Ga", 0.3333, 0.6667, 0.108], ["Ga", 0.3333, 0.1667, 0.108], ["Ga", 0.5, 0.5, 0.108], ["Ga", 0.6667, 0.8333, 0.108], ["Ga", 0.5, 0.0, 0.108], ["Ga", 0.6667, 0.3333, 0.108], ["Ga", 0.8333, 0.6667, 0.108], ["Ga", 0.8333, 0.1667, 0.108], ["N", 0.1667, 0.6667, 0.1213], ["N", 0.3333, 1.0, 0.1213], ["N", 0.1667, 0.1667, 0.1213], ["N", 0.3333, 0.5, 0.1213], ["N", 0.5, 0.8333, 0.1213], ["N", 0.5, 0.3333, 0.1213], ["N", 0.6667, 0.6667, 0.1213], ["N", 0.8333, 1.0, 0.1213], ["N", 0.6667, 0.1667, 0.1213], ["N", 0.8333, 0.5, 0.1213], ["N", 0.0, 0.8333, 0.1213], ["N", 1.0, 0.3333, 0.1213], ["Ga", 0.1667, 0.6667, 0.162], ["Ga", 0.3333, 1.0, 0.162], ["Ga", 0.1667, 0.1667, 0.162], ["Ga", 0.3333, 0.5, 0.162], ["Ga", 0.5, 0.8333, 0.162], ["Ga", 0.5, 0.3333, 0.162], ["Ga", 0.6667, 0.6667, 0.162], ["Ga", 0.8333, 1.0, 0.162], ["Ga", 0.6667, 0.1667, 0.162], ["Ga", 0.8333, 0.5, 0.162], ["Ga", 0.0, 0.8333, 0.162], ["Ga", 1.0, 0.3333, 0.162], ["N", 0.0, 0.5, 0.1753], ["N", 0.1667, 0.8333, 0.1753], ["N", 0.0, 0.0, 0.1753], ["N", 0.1667, 0.3333, 0.1753], ["N", 0.3333, 0.6667, 0.1753], ["N", 0.3333, 0.1667, 0.1753], ["N", 0.5, 0.5, 0.1753], ["N", 0.6667, 0.8333, 0.1753], ["N", 0.5, 0.0, 0.1753], ["N", 0.6667, 0.3333, 0.1753], ["N", 0.8333, 0.6667, 0.1753], ["N", 0.8333, 0.1667, 0.1753], ["Ga", 0.0, 0.5, 0.2159], ["Ga", 0.1667, 0.8333, 0.2159], ["Ga", 0.0, 0.0, 0.2159], ["Ga", 0.1667, 0.3333, 0.2159], ["Ga", 0.3333, 0.6667, 0.2159], ["Ga", 0.3333, 0.1667, 0.2159], ["Ga", 0.5, 0.5, 0.2159], ["Ga", 0.6667, 0.8333, 0.2159], ["Ga", 0.5, 0.0, 0.2159], ["Ga", 0.6667, 0.3333, 0.2159], ["Ga", 0.8333, 0.6667, 0.2159], ["Ga", 0.8333, 0.1667, 0.2159], ["N", 0.1667, 0.6667, 0.2292], ["N", 0.3333, 1.0, 0.2292], ["N", 0.1667, 0.1667, 0.2292], ["N", 0.3333, 0.5, 0.2292], ["N", 0.5, 0.8333, 0.2292], ["N", 0.5, 0.3333, 0.2292], ["N", 0.6667, 0.6667, 0.2292], ["N", 0.8333, 1.0, 0.2292], ["N", 0.6667, 0.1667, 0.2292], ["N", 0.8333, 0.5, 0.2292], ["N", 0.0, 0.8333, 0.2292], ["N", 1.0, 0.3333, 0.2292], ["H", 0.3333, 1.0, 0.2505], ["H", 0.1667, 0.1667, 0.2505], ["H", 0.3333, 0.5, 0.2505], ["H", 0.5, 0.8333, 0.2505], ["H", 0.6667, 0.6667, 0.2505], ["H", 0.6667, 0.1667, 0.2505], ["H", 0.8333, 0.5, 0.2505], ["H", 0.0, 0.8333, 0.2505], ["H", 1.0, 0.3333, 0.2505], ["Si", 0.1102, 0.1023, 0.6502], ["O", 0.8288, 0.6808, 0.6233], ["O", 0.5868, 0.1333, 0.8269], ["O", 0.3349, 0.6072, 0.7823], ["O", 0.737, 0.2137, 0.911], ["O", 0.9584, 0.966, 0.9616], ["O", 0.1656, 0.5679, 0.8714], ["O", 0.3209, 0.6758, 0.965], ["Mg", 0.4089, 0.0986, 0.8449], ["O", 0.9843, 0.6998, 0.8786], ["Si", 0.2635, 0.6114, 0.8975], ["Si", 0.2963, 0.5915, 0.8149], ["O", 0.557, 0.3546, 0.6677], ["Si", 0.2951, 0.2823, 0.9501], ["O", 0.206, 0.7779, 0.6736], ["Si", 0.3212, 0.004, 0.9483], ["Si", 0.8909, 0.2273, 0.7864], ["O", 0.3533, 0.3813, 0.7573], ["O", 0.525, 0.2274, 0.6118], ["O", 0.4319, 0.6867, 0.8354], ["O", 0.0153, 0.007, 0.6234], ["O", 0.8227, 0.6052, 0.8027], ["Si", 0.1323, 0.6531, 0.6951], ["Si", 0.9407, 0.7598, 0.7935], ["O", 0.893, 0.7807, 0.7305], ["Mg", 0.6388, 0.7227, 0.7097], ["O", 0.2285, 0.4683, 0.9145], ["Si", 0.691, 0.9903, 0.6316], ["O", 0.2451, 0.2483, 0.9183], ["O", 0.5867, 0.3411, 0.8002], ["Mg", 0.7714, 0.1641, 0.8407], ["O", 0.675, 0.4967, 0.8465], ["Mg", 0.9691, 0.298, 0.6376], ["O", 0.8031, 0.6719, 0.9593], ["O", 0.411, 0.8524, 0.7403], ["O", 0.4881, 0.0443, 0.6749], ["Si", 0.506, 0.6667, 0.863], ["O", 0.6776, 0.0727, 0.7157], ["O", 0.156, 0.2952, 0.8687], ["O", 0.2433, 0.6142, 0.709], ["Mg", 0.1487, 0.6549, 0.6374], ["O", 0.2209, 0.7032, 0.9187], ["O", 0.303, 0.1393, 0.9632], ["O", 0.5713, 0.569, 0.8011], ["O", 0.0901, 0.9763, 0.6723], ["O", 0.9805, 0.048, 0.7338], ["O", 0.786, 0.0635, 0.8743], ["O", 0.9895, 0.2238, 0.9108], ["O", 0.0358, 0.8349, 0.8204], ["O", 0.32, 0.482, 0.6639], ["Mg", 0.2867, 0.9689, 0.6592], ["Mg", 0.108, 0.6867, 0.8512], ["O", 0.5495, 0.4361, 0.7191], ["O", 0.0315, 0.5231, 0.6741], ["O", 0.2074, 0.8443, 0.9633], ["Mg", 0.6749, 0.1853, 0.9468], ["O", 0.0648, 0.2106, 0.6623], ["O", 0.1599, 0.2795, 0.965], ["Mg", 0.2905, 0.3009, 0.8422], ["O", 0.031, 0.6498, 0.7189], ["Si", 0.401, 0.7301, 0.7207], ["Si", 0.55, 0.4243, 0.8705], ["Si", 0.1284, 0.9664, 0.8414], ["O", 0.9563, 0.3226, 0.7051], ["O", 0.0327, 0.7356, 0.7702], ["Si", 0.879, 0.3849, 0.686], ["Mg", 0.8384, 0.925, 0.8781], ["Mg", 0.6604, 0.6602, 0.6399], ["O", 0.8405, 0.8335, 0.9145], ["O", 0.3173, 0.6458, 0.6216], ["O", 0.3601, 0.1665, 0.7317], ["O", 0.5282, 0.0951, 0.7726], ["Mg", 0.1572, 0.3779, 0.6916], ["Mg", 0.072, 0.3923, 0.8443], ["Si", 0.6167, 0.2109, 0.7962], ["Mg", 0.5967, 0.2147, 0.6493], ["O", 0.4771, 0.5244, 0.6206], ["O", 0.6843, 0.8257, 0.9606], ["Mg", 0.4852, 0.5832, 0.7682], ["O", 0.0177, 0.3116, 0.7646], ["O", 0.1718, 0.9152, 0.7311], ["Si", 0.6486, 0.4655, 0.6915], ["Mg", 0.9659, 0.1447, 0.9477], ["O", 0.7821, 0.4454, 0.699], ["Mg", 0.3657, 0.0082, 0.7469], ["O", 0.6792, 0.8421, 0.6215], ["O", 0.7076, 0.8498, 0.7413], ["O", 0.8969, 0.3227, 0.8662], ["O", 0.4435, 0.4177, 0.9598], ["O", 0.2775, 0.1638, 0.6437], ["Si", 0.6601, 0.5032, 0.8116], ["Mg", 0.9953, 0.8303, 0.6397], ["Si", 0.0331, 0.7711, 0.7377], ["O", 0.0305, 0.9691, 0.8663], ["Si", 0.5905, 0.9916, 0.6885], ["O", 0.7947, 0.0823, 0.7698], ["O", 0.4301, 0.6961, 0.8898], ["O", 0.2408, 0.4199, 0.819], ["Mg", 0.653, 0.4805, 0.9395], ["O", 0.0415, 0.5688, 0.963], ["O", 0.1909, 0.3664, 0.6181], ["O", 0.6805, 0.6217, 0.6806], ["O", 0.6746, 0.746, 0.8658], ["O", 0.703, 0.9973, 0.665], ["O", 0.6377, 0.4844, 0.8993], ["Si", 0.8186, 0.8228, 0.9473], ["Mg", 0.3716, 0.3314, 0.6668], ["Si", 0.8682, 0.899, 0.748], ["O", 0.2714, 0.294, 0.7045], ["O", 0.0104, 0.4798, 0.6203], ["O", 0.4731, 0.0357, 0.961], ["O", 0.8188, 0.159, 0.9646], ["O", 0.1571, 0.5999, 0.8206], ["O", 0.666, 0.3443, 0.9621], ["Mg", 0.6126, 0.9804, 0.7532], ["O", 0.1637, 0.8343, 0.6236], ["Mg", 0.1203, 0.8806, 0.8925], ["O", 0.4516, 0.4959, 0.8647], ["Si", 0.3876, 0.3222, 0.7299], ["Si", 0.3241, 0.5064, 0.631], ["Mg", 0.8889, 0.1692, 0.7323], ["Si", 0.1929, 0.6843, 0.9515], ["Si", 0.1586, 0.313, 0.901], ["O", 0.8923, 0.8656, 0.7802], ["O", 0.7849, 0.2916, 0.7906], ["O", 0.2782, 0.9942, 0.9174], ["Si", 0.8483, 0.2114, 0.8911], ["Mg", 0.7964, 0.6517, 0.8786], ["O", 0.4637, 0.6341, 0.7302], ["O", 0.5557, 0.9993, 0.6216], ["O", 0.4425, 0.2651, 0.8644], ["O", 0.5087, 0.8174, 0.6941], ["Mg", 0.1513, 0.0674, 0.7144], ["O", 0.2345, 0.9168, 0.8561], ["O", 0.8291, 0.1274, 0.6182], ["O", 0.9377, 0.2195, 0.8177], ["O", 0.2384, 0.1127, 0.8272], ["Mg", 0.2064, 0.3949, 0.7772], ["O", 0.8007, 0.2913, 0.6593]]}, "structure_after_r2scan": {"lattice_angstrom": [[9.567, 5.524, 0.0], [-9.567, 5.524, 0.0], [0.0, 0.0, 48.109]], "sites_fractional": [["Ga", 0.9981, 0.4967, 0.5832], ["Ga", 0.1723, 0.8398, 0.5844], ["Ga", 0.007, 0.0056, 0.5829], ["Ga", 0.1713, 0.3375, 0.58], ["Ga", 0.3335, 0.6722, 0.5815], ["Ga", 0.3585, 0.1827, 0.5916], ["Ga", 0.4993, 0.5062, 0.581], ["Ga", 0.67, 0.834, 0.5817], ["Ga", 0.5102, 0.0085, 0.5849], ["Ga", 0.6556, 0.3264, 0.583], ["Ga", 0.8367, 0.6678, 0.5849], ["Ga", 0.8351, 0.164, 0.5797], ["N", 0.1656, 0.6702, 0.57], ["N", 0.341, 0.0085, 0.5731], ["N", 0.1771, 0.1705, 0.5715], ["N", 0.3358, 0.508, 0.568], ["N", 0.503, 0.8367, 0.5699], ["N", 0.4976, 0.3419, 0.5691], ["N", 0.6706, 0.6688, 0.5701], ["N", 0.838, 0.9977, 0.5686], ["N", 0.6715, 0.169, 0.5686], ["N", 0.8285, 0.4968, 0.5714], ["N", 0.0036, 0.8356, 0.5707], ["N", 0.0009, 0.3319, 0.5686], ["Ga", 0.1663, 0.6675, 0.5295], ["Ga", 0.3348, 0.0026, 0.5311], ["Ga", 0.1695, 0.1667, 0.5305], ["Ga", 0.334, 0.5013, 0.5282], ["Ga", 0.5003, 0.8343, 0.5294], ["Ga", 0.498, 0.333, 0.5293], ["Ga", 0.6676, 0.6667, 0.5293], ["Ga", 0.8345, 0.9994, 0.5286], ["Ga", 0.6666, 0.1668, 0.5287], ["Ga", 0.8319, 0.4993, 0.5302], ["Ga", 0.0005, 0.8334, 0.5299], ["Ga", 0.0001, 0.3335, 0.5286], ["N", 0.0, 0.5, 0.5159], ["N", 0.1667, 0.8333, 0.5159], ["N", 0.0, 0.0, 0.5159], ["N", 0.1667, 0.3333, 0.5159], ["N", 0.3333, 0.6667, 0.5159], ["N", 0.3333, 0.1667, 0.5159], ["N", 0.5, 0.5, 0.5159], ["N", 0.6667, 0.8333, 0.5159], ["N", 0.5, 0.0, 0.5159], ["N", 0.6667, 0.3333, 0.5159], ["N", 0.8333, 0.6667, 0.5159], ["N", 0.8333, 0.1667, 0.5159], ["Ga", 0.0, 0.5, 0.4752], ["Ga", 0.1667, 0.8333, 0.4752], ["Ga", 0.0, 0.0, 0.4752], ["Ga", 0.1667, 0.3333, 0.4752], ["Ga", 0.3333, 0.6667, 0.4752], ["Ga", 0.3333, 0.1667, 0.4752], ["Ga", 0.5, 0.5, 0.4752], ["Ga", 0.6667, 0.8333, 0.4752], ["Ga", 0.5, 0.0, 0.4752], ["Ga", 0.6667, 0.3333, 0.4752], ["Ga", 0.8333, 0.6667, 0.4752], ["Ga", 0.8333, 0.1667, 0.4752], ["N", 0.1667, 0.6667, 0.4619], ["N", 0.3333, 1.0, 0.4619], ["N", 0.1667, 0.1667, 0.4619], ["N", 0.3333, 0.5, 0.4619], ["N", 0.5, 0.8333, 0.4619], ["N", 0.5, 0.3333, 0.4619], ["N", 0.6667, 0.6667, 0.4619], ["N", 0.8333, 1.0, 0.4619], ["N", 0.6667, 0.1667, 0.4619], ["N", 0.8333, 0.5, 0.4619], ["N", 0.0, 0.8333, 0.4619], ["N", 1.0, 0.3333, 0.4619], ["Ga", 0.1667, 0.6667, 0.4213], ["Ga", 0.3333, 1.0, 0.4213], ["Ga", 0.1667, 0.1667, 0.4213], ["Ga", 0.3333, 0.5, 0.4213], ["Ga", 0.5, 0.8333, 0.4213], ["Ga", 0.5, 0.3333, 0.4213], ["Ga", 0.6667, 0.6667, 0.4213], ["Ga", 0.8333, 1.0, 0.4213], ["Ga", 0.6667, 0.1667, 0.4213], ["Ga", 0.8333, 0.5, 0.4213], ["Ga", 0.0, 0.8333, 0.4213], ["Ga", 1.0, 0.3333, 0.4213], ["N", 0.0, 0.5, 0.408], ["N", 0.1667, 0.8333, 0.408], ["N", 0.0, 0.0, 0.408], ["N", 0.1667, 0.3333, 0.408], ["N", 0.3333, 0.6667, 0.408], ["N", 0.3333, 0.1667, 0.408], ["N", 0.5, 0.5, 0.408], ["N", 0.6667, 0.8333, 0.408], ["N", 0.5, 0.0, 0.408], ["N", 0.6667, 0.3333, 0.408], ["N", 0.8333, 0.6667, 0.408], ["N", 0.8333, 0.1667, 0.408], ["Ga", 0.0, 0.5, 0.3673], ["Ga", 0.1667, 0.8333, 0.3673], ["Ga", 0.0, 0.0, 0.3673], ["Ga", 0.1667, 0.3333, 0.3673], ["Ga", 0.3333, 0.6667, 0.3673], ["Ga", 0.3333, 0.1667, 0.3673], ["Ga", 0.5, 0.5, 0.3673], ["Ga", 0.6667, 0.8333, 0.3673], ["Ga", 0.5, 0.0, 0.3673], ["Ga", 0.6667, 0.3333, 0.3673], ["Ga", 0.8333, 0.6667, 0.3673], ["Ga", 0.8333, 0.1667, 0.3673], ["N", 0.1667, 0.6667, 0.354], ["N", 0.3333, 1.0, 0.354], ["N", 0.1667, 0.1667, 0.354], ["N", 0.3333, 0.5, 0.354], ["N", 0.5, 0.8333, 0.354], ["N", 0.5, 0.3333, 0.354], ["N", 0.6667, 0.6667, 0.354], ["N", 0.8333, 1.0, 0.354], ["N", 0.6667, 0.1667, 0.354], ["N", 0.8333, 0.5, 0.354], ["N", 0.0, 0.8333, 0.354], ["N", 1.0, 0.3333, 0.354], ["H", 0.3333, 1.0, 0.3328], ["H", 0.1667, 0.1667, 0.3328], ["H", 0.3333, 0.5, 0.3328], ["H", 0.5, 0.8333, 0.3328], ["H", 0.6667, 0.6667, 0.3328], ["H", 0.6667, 0.1667, 0.3328], ["H", 0.8333, 0.5, 0.3328], ["H", 0.0, 0.8333, 0.3328], ["H", 1.0, 0.3333, 0.3328], ["Ga", 0.0024, 0.5059, 0.9988], ["Ga", 0.164, 0.8301, 0.003], ["Ga", 0.9947, 0.9954, 0.0001], ["Ga", 0.161, 0.329, 0.0023], ["Ga", 0.3339, 0.6665, 0.0022], ["Ga", 0.3303, 0.1636, 0.0039], ["Ga", 0.4888, 0.4877, 0.998], ["Ga", 0.667, 0.8311, 0.9978], ["Ga", 0.4965, 0.0012, 0.9995], ["Ga", 0.6663, 0.3367, 0.9987], ["Ga", 0.8283, 0.6628, 0.9971], ["Ga", 0.8263, 0.1624, 0.0005], ["N", 0.1664, 0.6668, 0.0152], ["N", 0.3307, 0.9971, 0.0144], ["N", 0.1616, 0.1604, 0.0148], ["N", 0.3298, 0.4966, 0.0136], ["N", 0.5037, 0.8373, 0.0123], ["N", 0.498, 0.33, 0.0139], ["N", 0.6582, 0.6573, 0.0114], ["N", 0.8306, 0.997, 0.0139], ["N", 0.6611, 0.1667, 0.0131], ["N", 0.8347, 0.5027, 0.0122], ["N", 0.9955, 0.8288, 0.0126], ["N", 0.996, 0.3349, 0.0125], ["Ga", 0.1661, 0.6659, 0.0548], ["Ga", 0.3338, 0.9995, 0.0548], ["Ga", 0.1652, 0.1652, 0.0548], ["Ga", 0.3338, 0.4996, 0.0541], ["Ga", 0.502, 0.835, 0.0534], ["Ga", 0.5012, 0.3342, 0.0541], ["Ga", 0.6655, 0.6651, 0.0526], ["Ga", 0.8326, 0.9993, 0.0538], ["Ga", 0.6658, 0.1671, 0.0536], ["Ga", 0.8338, 0.5011, 0.0531], ["Ga", 0.9983, 0.8323, 0.0537], ["Ga", 0.9989, 0.3341, 0.0536], ["N", 0.0, 0.5, 0.0673], ["N", 0.1667, 0.8333, 0.0673], ["N", 0.0, 0.0, 0.0673], ["N", 0.1667, 0.3333, 0.0673], ["N", 0.3333, 0.6667, 0.0673], ["N", 0.3333, 0.1667, 0.0673], ["N", 0.5, 0.5, 0.0673], ["N", 0.6667, 0.8333, 0.0673], ["N", 0.5, 0.0, 0.0673], ["N", 0.6667, 0.3333, 0.0673], ["N", 0.8333, 0.6667, 0.0673], ["N", 0.8333, 0.1667, 0.0673], ["Ga", 0.0, 0.5, 0.108], ["Ga", 0.1667, 0.8333, 0.108], ["Ga", 0.0, 0.0, 0.108], ["Ga", 0.1667, 0.3333, 0.108], ["Ga", 0.3333, 0.6667, 0.108], ["Ga", 0.3333, 0.1667, 0.108], ["Ga", 0.5, 0.5, 0.108], ["Ga", 0.6667, 0.8333, 0.108], ["Ga", 0.5, 0.0, 0.108], ["Ga", 0.6667, 0.3333, 0.108], ["Ga", 0.8333, 0.6667, 0.108], ["Ga", 0.8333, 0.1667, 0.108], ["N", 0.1667, 0.6667, 0.1213], ["N", 0.3333, 1.0, 0.1213], ["N", 0.1667, 0.1667, 0.1213], ["N", 0.3333, 0.5, 0.1213], ["N", 0.5, 0.8333, 0.1213], ["N", 0.5, 0.3333, 0.1213], ["N", 0.6667, 0.6667, 0.1213], ["N", 0.8333, 1.0, 0.1213], ["N", 0.6667, 0.1667, 0.1213], ["N", 0.8333, 0.5, 0.1213], ["N", 0.0, 0.8333, 0.1213], ["N", 1.0, 0.3333, 0.1213], ["Ga", 0.1667, 0.6667, 0.162], ["Ga", 0.3333, 1.0, 0.162], ["Ga", 0.1667, 0.1667, 0.162], ["Ga", 0.3333, 0.5, 0.162], ["Ga", 0.5, 0.8333, 0.162], ["Ga", 0.5, 0.3333, 0.162], ["Ga", 0.6667, 0.6667, 0.162], ["Ga", 0.8333, 1.0, 0.162], ["Ga", 0.6667, 0.1667, 0.162], ["Ga", 0.8333, 0.5, 0.162], ["Ga", 0.0, 0.8333, 0.162], ["Ga", 1.0, 0.3333, 0.162], ["N", 0.0, 0.5, 0.1753], ["N", 0.1667, 0.8333, 0.1753], ["N", 0.0, 0.0, 0.1753], ["N", 0.1667, 0.3333, 0.1753], ["N", 0.3333, 0.6667, 0.1753], ["N", 0.3333, 0.1667, 0.1753], ["N", 0.5, 0.5, 0.1753], ["N", 0.6667, 0.8333, 0.1753], ["N", 0.5, 0.0, 0.1753], ["N", 0.6667, 0.3333, 0.1753], ["N", 0.8333, 0.6667, 0.1753], ["N", 0.8333, 0.1667, 0.1753], ["Ga", 0.0, 0.5, 0.2159], ["Ga", 0.1667, 0.8333, 0.2159], ["Ga", 0.0, 0.0, 0.2159], ["Ga", 0.1667, 0.3333, 0.2159], ["Ga", 0.3333, 0.6667, 0.2159], ["Ga", 0.3333, 0.1667, 0.2159], ["Ga", 0.5, 0.5, 0.2159], ["Ga", 0.6667, 0.8333, 0.2159], ["Ga", 0.5, 0.0, 0.2159], ["Ga", 0.6667, 0.3333, 0.2159], ["Ga", 0.8333, 0.6667, 0.2159], ["Ga", 0.8333, 0.1667, 0.2159], ["N", 0.1667, 0.6667, 0.2292], ["N", 0.3333, 1.0, 0.2292], ["N", 0.1667, 0.1667, 0.2292], ["N", 0.3333, 0.5, 0.2292], ["N", 0.5, 0.8333, 0.2292], ["N", 0.5, 0.3333, 0.2292], ["N", 0.6667, 0.6667, 0.2292], ["N", 0.8333, 1.0, 0.2292], ["N", 0.6667, 0.1667, 0.2292], ["N", 0.8333, 0.5, 0.2292], ["N", 0.0, 0.8333, 0.2292], ["N", 1.0, 0.3333, 0.2292], ["H", 0.3333, 1.0, 0.2505], ["H", 0.1667, 0.1667, 0.2505], ["H", 0.3333, 0.5, 0.2505], ["H", 0.5, 0.8333, 0.2505], ["H", 0.6667, 0.6667, 0.2505], ["H", 0.6667, 0.1667, 0.2505], ["H", 0.8333, 0.5, 0.2505], ["H", 0.0, 0.8333, 0.2505], ["H", 1.0, 0.3333, 0.2505], ["Si", 0.1278, 0.1145, 0.6454], ["O", 0.835, 0.6852, 0.6229], ["O", 0.5858, 0.1443, 0.8278], ["O", 0.3379, 0.6128, 0.7824], ["O", 0.7738, 0.2947, 0.9144], ["O", 0.9645, 0.9726, 0.9614], ["O", 0.1766, 0.5734, 0.8725], ["O", 0.3219, 0.6786, 0.9653], ["Mg", 0.4058, 0.1069, 0.8454], ["O", 0.9894, 0.7034, 0.8815], ["Si", 0.2789, 0.6234, 0.898], ["Si", 0.3019, 0.6023, 0.8151], ["O", 0.5623, 0.3561, 0.6679], ["Si", 0.2839, 0.277, 0.9513], ["O", 0.2074, 0.7683, 0.6733], ["Si", 0.3189, 0.0044, 0.9483], ["Si", 0.8949, 0.2262, 0.7884], ["O", 0.3547, 0.3891, 0.7556], ["O", 0.5389, 0.2312, 0.6129], ["O", 0.4402, 0.6996, 0.8349], ["O", 0.0177, 0.0052, 0.6223], ["O", 0.8343, 0.6148, 0.7988], ["Si", 0.1401, 0.6475, 0.6959], ["Si", 0.9511, 0.7734, 0.7916], ["O", 0.9145, 0.7928, 0.7277], ["Mg", 0.6486, 0.7294, 0.7083], ["O", 0.2528, 0.4834, 0.915], ["Si", 0.6951, 0.9916, 0.6317], ["O", 0.2349, 0.2448, 0.9192], ["O", 0.5983, 0.3539, 0.7985], ["Mg", 0.7737, 0.1852, 0.8424], ["O", 0.6906, 0.5161, 0.844], ["Mg", 0.9753, 0.3031, 0.6373], ["O", 0.8318, 0.6847, 0.9582], ["O", 0.4219, 0.8603, 0.7406], ["O", 0.4954, 0.047, 0.6743], ["Si", 0.5169, 0.6833, 0.8625], ["O", 0.6818, 0.0822, 0.7155], ["O", 0.1633, 0.3054, 0.8698], ["O", 0.2554, 0.6173, 0.7102], ["Mg", 0.1487, 0.6517, 0.6376], ["O", 0.2303, 0.7107, 0.9188], ["O", 0.2954, 0.1339, 0.9634], ["O", 0.583, 0.5824, 0.7998], ["O", 0.1403, 0.0052, 0.6679], ["O", 0.0051, 0.062, 0.7324], ["O", 0.7812, 0.0952, 0.8808], ["O", 0.9985, 0.2564, 0.912], ["O", 0.0334, 0.8493, 0.8196], ["O", 0.3219, 0.4864, 0.6633], ["Mg", 0.2989, 0.9544, 0.6596], ["Mg", 0.1138, 0.6918, 0.8538], ["O", 0.5607, 0.4423, 0.7195], ["O", 0.0411, 0.5159, 0.6749], ["O", 0.2067, 0.8446, 0.963], ["Mg", 0.6714, 0.183, 0.9461], ["O", 0.0782, 0.2134, 0.6604], ["O", 0.1455, 0.2717, 0.9654], ["Mg", 0.3019, 0.3164, 0.8437], ["O", 0.04, 0.6482, 0.7197], ["Si", 0.4122, 0.7375, 0.7213], ["Si", 0.5709, 0.4437, 0.8689], ["Si", 0.1239, 0.9754, 0.8416], ["O", 0.9633, 0.3197, 0.7061], ["O", 0.0563, 0.7622, 0.7693], ["Si", 0.8858, 0.3819, 0.687], ["Mg", 0.8374, 0.9516, 0.8796], ["Mg", 0.666, 0.6634, 0.6395], ["O", 0.8511, 0.8512, 0.9142], ["O", 0.3209, 0.6527, 0.6211], ["O", 0.3697, 0.1745, 0.7326], ["O", 0.5363, 0.1034, 0.7729], ["Mg", 0.1622, 0.3723, 0.6908], ["Mg", 0.0812, 0.4012, 0.8446], ["Si", 0.6215, 0.2187, 0.7967], ["Mg", 0.6086, 0.2208, 0.65], ["O", 0.4783, 0.5273, 0.6205], ["O", 0.6912, 0.8215, 0.9606], ["Mg", 0.4869, 0.5864, 0.7683], ["O", 0.0218, 0.3129, 0.7668], ["O", 0.1912, 0.9185, 0.7265], ["Si", 0.6565, 0.4681, 0.6916], ["Mg", 0.9625, 0.1437, 0.9464], ["O", 0.7906, 0.4478, 0.6986], ["Mg", 0.377, 0.0155, 0.7464], ["O", 0.6846, 0.8441, 0.6213], ["O", 0.734, 0.8744, 0.7357], ["O", 0.9067, 0.3482, 0.8659], ["O", 0.4214, 0.4097, 0.9628], ["O", 0.2874, 0.1959, 0.6317], ["Si", 0.6733, 0.5166, 0.8094], ["Mg", 0.0055, 0.8342, 0.6388], ["Si", 0.0521, 0.7811, 0.7361], ["O", 0.0206, 0.9715, 0.8663], ["Si", 0.5981, 0.9962, 0.6886], ["O", 0.8011, 0.0843, 0.7707], ["O", 0.4435, 0.7144, 0.8894], ["O", 0.2481, 0.4309, 0.8198], ["Mg", 0.7547, 0.4684, 0.9288], ["O", 0.0423, 0.567, 0.9618], ["O", 0.1883, 0.3786, 0.6174], ["O", 0.6881, 0.6234, 0.6799], ["O", 0.6856, 0.7717, 0.8648], ["O", 0.7087, 0.999, 0.6649], ["O", 0.6664, 0.5026, 0.8965], ["Si", 0.8288, 0.8263, 0.9471], ["Mg", 0.3817, 0.3404, 0.6634], ["Si", 0.8875, 0.9102, 0.7446], ["O", 0.2882, 0.2995, 0.7022], ["O", 0.0054, 0.4826, 0.6202], ["O", 0.4725, 0.0373, 0.9605], ["O", 0.8082, 0.1466, 0.9632], ["O", 0.1641, 0.612, 0.8217], ["O", 0.6751, 0.3482, 0.9615], ["Mg", 0.6219, 0.9913, 0.7532], ["O", 0.1704, 0.8337, 0.6233], ["Mg", 0.1178, 0.8909, 0.8932], ["O", 0.4705, 0.515, 0.8645], ["Si", 0.3971, 0.3295, 0.7293], ["Si", 0.3259, 0.5129, 0.6306], ["Mg", 0.9007, 0.1725, 0.734], ["Si", 0.1953, 0.687, 0.9513], ["Si", 0.167, 0.3275, 0.902], ["O", 0.8987, 0.8732, 0.7772], ["O", 0.7903, 0.292, 0.7929], ["O", 0.2807, 0.9979, 0.9172], ["Si", 0.8627, 0.2548, 0.8935], ["Mg", 0.8113, 0.6845, 0.8772], ["O", 0.4825, 0.6489, 0.7309], ["O", 0.558, 0.9961, 0.6214], ["O", 0.4591, 0.284, 0.8634], ["O", 0.5125, 0.8224, 0.6938], ["Mg", 0.1741, 0.0785, 0.7125], ["O", 0.2285, 0.9242, 0.8564], ["O", 0.8321, 0.1299, 0.6181], ["O", 0.9382, 0.2178, 0.8201], ["O", 0.2378, 0.1248, 0.8289], ["Mg", 0.2117, 0.4008, 0.7778], ["O", 0.8089, 0.2902, 0.6601]]}, "definitions": "The barrier for holes is the channel's valence edge less the insulator's, and that for electrons is the insulator's conduction edge less the channel's. By our own rule, the glass's valence edge passes over one filled level for every 20 anions, which in oxides usually puts it 0.2 to 0.7 eV under the highest, and with nitrogen can put it further. Its conduction edge passes over up to as many empty levels that are spread over fewer than ten atoms.", "run_times": ["r²SCAN and HSE06 on the channel's crystal (4 atoms): 11 s on 16 vCPUs (Intel Xeon).", "melt, quench and vibrations of the glass with PET-MAD, 6 runs (120 atoms): 3,242 to 4,259 s each on 4 vCPUs (AMD EPYC).", "r²SCAN relaxation of the glass in the DFT code, 6 runs (120 atoms): 161 to 710 s each on 16 vCPUs (Intel Xeon).", "levels of the glass in the DFT code, once with HSE06 and twice with dielectric-dependent PBE0, 6 runs (120 atoms): 285 to 844 s each on 16 vCPUs (AMD EPYC, Intel Xeon).", "melt and quench of the insulator on the channel with PET-MAD, 10 runs (307 atoms): 911 to 2,134 s each on 16 vCPUs (AMD EPYC, Intel Xeon).", "r²SCAN relaxation of the stack in the DFT code, 10 runs (397 atoms): 292 to 1,177 s each on 16 vCPUs (AMD EPYC, Intel Xeon)."]}